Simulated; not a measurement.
{"material": "amorphous SiO₂/largely crystalline HfO₂ with an oxide layer of 75% Sr and 25% Y", "family": "dipole layers between amorphous silica and largely crystalline hafnia", "design": {"dopant": "Y", "codopant": "Sr", "share": 75}, "added_cations_1e14_per_cm2": {"Sr": 5.44, "Y": 1.81}, "method": "Learned potentials made this structure. NEP89 quenched the two films, and PET-MAD relaxed them, and then, with every mass set to 25 u, melted the middle of the stack at 5000 K, held it at 3200 K for 4.5 ps, cooled it to 1400 K in 9 ps and then to 100 K, and relaxed it. r²SCAN at 500 eV (PAW, Γ point, dipole correction) then relaxed it for up to 12 steps, towards 0.12 eV/Å. Atoms tagged 0 stayed where the potentials put them, and those tagged 2 moved as one body. The undoped stacks' and crystalline oxides' values were calculated beforehand in the DFT code, with the same PAW files. A threshold shift is the vacuum step of a blank, which is the same stack with a layer of HfO₂, less this stack's.", "check_against_measurements": "This method missed its check: for six elements, differences between mean shifts were 0.32 V off, where 0.25 was allowed and predicting no change gives 0.44. That supports a large change's direction, and not its size. The other quantities are unchecked. Measured with Sr alone, in other stacks: the most negative of five caps of unknown dose (Kirsch et al., Applied Physics Letters, 2008), whose shifts were 0.25 to 0.6 V in size (Sivasubramani et al., VLSI Symposium 2007). Measured with Y alone, in other stacks: −0.14 V for 0.1 nm of its oxide, and −0.22 V for 0.7 nm (Zheng et al., IEEE Transactions on Electron Devices, 2022).", "limits": "There is no silicon channel, gate metal or fixed charge, and the layer was put at the interface by hand. The potentials have no explicit long-range electrostatics. PET-MAD's energies favour large dipoles more than r²SCAN's do, so it probably exaggerates differences between layers. The slab's free faces can set its gap. The melt's height is fixed by an assumed volume for each oxide, which the added thickness mostly repeats.", "note": "This is one small glass. Its step scatters from glass to glass by 0.6 to 1.2 V, depending on the layer, so only the mean of many is a prediction. A state's shares are as the DFT code divides it among the atoms, and another division would give other shares.", "zero_of_the_shifts": "The blank only adds HfO₂ to HfO₂, which should shift nothing, yet its vacuum step lies 0.26 ± 0.05 V from that of the stack with no layer, for an unknown cause. So the zero of these shifts is unsure by about that much, and those from the blank were mostly more negative than the measured ones.", "threshold_shift_of_all_cells_V": {"mean": -1.021, "standard_error": 0.069, "cells": 126, "mean_from_the_stack_with_no_layer": -0.76}, "r2SCAN": {"vacuum_step_hafnia_less_silica_eV": 0.129, "slab_gap_eV": 3.286, "highest_filled_state_shares": {"O": 0.95, "Si": 0.0, "Hf": 0.03, "Sr": 0.01, "Y": 0.01}, "lowest_empty_state_shares": {"O": 0.7, "Si": 0.24, "Hf": 0.0, "Sr": 0.06, "Y": 0.0}, "threshold_shift_V": -1.954, "largest_force_left_eV_per_angstrom": 0.103, "dopants": {"Sr": {"effective_coordination_number": 4.84, "oxygen_bond_angstrom": 2.522, "share_of_its_oxygens_on_Si": 0.58, "share_of_its_oxygens_on_Hf": 0.5}, "Y": {"effective_coordination_number": 5.18, "oxygen_bond_angstrom": 2.263, "share_of_its_oxygens_on_Si": 0.5, "share_of_its_oxygens_on_Hf": 0.83}}, "Si_O_Si_bridges": 41, "oxygens_on_one_Si": 14, "O_O_bonds": 0}, "structure_from_the_learned_potentials": {"cell_angstrom": [10.5, 10.5, 29.0], "elements": "O Si O O O O O O Si Si O O O Si O O O Si O O Si O O O Si Si O Si Si Si Si O O O O O O Si Si O Si O Si O O O O O Si Si O O O Si O O O Si O O Si O Si O O Si Si O O O O O Hf O O O Hf O O O O O O O O O Hf O Hf O O O O O O O Hf O O O O O Hf O Hf O O O Hf O Hf Hf Hf O O O Hf O Hf Hf O O O Hf Hf O Hf O Hf O O Hf O O O Hf O Hf Hf Hf O Hf O O Sr O O Sr Y Sr O O O Y Sr Sr O O O Sr O", "tags": "11000011000111110101000110110001100010001001010111000100100101010110100021211122221122221212212211122111121222221212111121122122212211111212211111111111111111111", "positions_angstrom": [[0.25, 4.209, 11.915], [0.862, 1.074, 9.292], [7.84, 9.416, 5.65], [8.157, 5.403, 7.439], [1.144, 0.239, 5.896], [3.814, 4.537, 5.637], [6.52, 9.087, 10.493], [6.483, 0.995, 9.804], [5.002, 1.686, 6.172], [2.759, 5.348, 6.6], [5.724, 2.92, 5.426], [5.114, 9.13, 15.676], [4.227, 10.094, 9.546], [6.197, 8.488, 14.634], [8.092, 4.821, 12.375], [5.911, 8.951, 13.086], [7.448, 3.324, 8.947], [9.399, 5.082, 11.54], [1.737, 1.59, 8.018], [2.744, 8.141, 10.643], [8.158, 5.497, 5.811], [0.932, 2.723, 5.698], [3.029, 6.828, 6.018], [9.277, 4.945, 9.849], [9.814, 8.142, 11.78], [9.995, 9.21, 8.702], [9.972, 8.532, 10.157], [1.44, 3.213, 11.434], [6.322, 9.556, 6.216], [4.019, 7.942, 6.634], [8.679, 4.283, 8.489], [4.916, 5.58, 10.062], [10.164, 6.544, 11.669], [1.177, 5.092, 6.498], [6.14, 9.698, 7.834], [0.122, 8.522, 5.653], [3.485, 10.369, 12.056], [4.744, 5.787, 8.496], [5.435, 4.437, 5.88], [9.903, 0.354, 8.751], [0.119, 1.5, 16.168], [5.652, 0.36, 5.555], [0.051, 3.935, 6.276], [3.854, 7.362, 18.001], [9.838, 3.474, 7.671], [4.91, 3.0, 9.941], [8.956, 8.503, 7.689], [1.683, 0.018, 10.167], [3.055, 9.694, 10.669], [6.128, 2.388, 9.062], [4.578, 7.365, 8.07], [5.369, 8.294, 5.802], [9.338, 4.465, 5.322], [7.104, 9.271, 12.025], [8.583, 6.984, 5.411], [2.973, 9.179, 6.543], [0.702, 2.39, 10.226], [1.333, 9.26, 6.5], [5.412, 1.902, 7.717], [2.693, 4.226, 10.842], [9.041, 8.372, 6.068], [7.616, 0.233, 12.431], [1.845, 1.586, 6.399], [8.243, 8.138, 12.157], [5.596, 4.886, 7.443], [4.365, 4.241, 10.86], [5.821, 10.031, 9.388], [3.397, 1.702, 5.989], [0.188, 8.906, 12.844], [3.217, 5.222, 8.182], [0.969, 8.95, 8.057], [6.674, 5.241, 5.182], [6.501, 7.738, 23.392], [7.137, 0.372, 19.056], [10.457, 5.999, 23.765], [0.846, 7.778, 17.698], [8.104, 2.09, 18.347], [6.423, 6.055, 19.368], [2.399, 9.495, 23.812], [5.204, 9.487, 23.761], [2.717, 4.24, 21.988], [10.498, 4.251, 21.802], [7.435, 4.632, 15.6], [9.22, 2.181, 20.139], [2.399, 5.99, 23.806], [7.973, 0.741, 22.001], [6.499, 0.738, 23.388], [7.645, 9.492, 23.818], [2.15, 6.276, 17.646], [0.004, 0.742, 21.805], [4.742, 4.392, 14.852], [10.449, 2.503, 23.756], [2.723, 0.74, 21.997], [6.235, 6.889, 14.681], [5.254, 7.732, 21.803], [7.976, 7.745, 22.007], [8.097, 7.135, 18.917], [1.365, 2.684, 19.631], [10.211, 0.212, 15.243], [5.247, 4.237, 21.796], [2.393, 2.494, 23.807], [4.164, 4.589, 17.947], [6.278, 10.05, 17.096], [6.455, 2.876, 19.1], [5.335, 0.903, 19.701], [0.006, 7.756, 21.812], [2.82, 6.156, 15.818], [7.97, 4.246, 21.995], [3.837, 5.989, 22.279], [7.64, 2.492, 23.807], [9.088, 5.995, 22.291], [1.25, 4.244, 23.385], [0.165, 4.414, 19.475], [5.252, 0.734, 21.8], [4.391, 9.56, 20.158], [5.202, 5.983, 23.757], [0.562, 8.018, 19.702], [10.222, 1.177, 17.775], [4.952, 7.687, 19.556], [6.474, 4.397, 13.865], [5.198, 2.49, 23.754], [9.057, 3.927, 18.228], [4.738, 0.616, 17.813], [1.255, 7.745, 23.395], [1.25, 0.744, 23.39], [4.027, 5.999, 20.273], [3.839, 9.491, 22.284], [7.645, 5.988, 23.816], [9.083, 2.495, 22.282], [9.277, 5.986, 20.134], [10.455, 9.503, 23.776], [3.834, 2.491, 22.277], [9.605, 2.692, 15.665], [7.543, 9.296, 15.232], [1.372, 9.801, 19.803], [9.25, 4.749, 16.296], [4.128, 2.528, 20.127], [6.495, 4.239, 23.384], [0.397, 1.028, 19.73], [9.092, 9.495, 22.296], [2.724, 7.743, 22.0], [5.18, 4.391, 19.626], [1.356, 6.078, 19.679], [10.418, 5.668, 15.07], [3.003, 2.523, 17.728], [6.504, 8.404, 18.316], [5.038, 4.06, 12.257], [9.946, 8.051, 15.48], [4.944, 5.961, 16.236], [1.671, 0.215, 13.566], [7.432, 1.155, 16.62], [6.762, 2.474, 13.853], [1.651, 1.886, 15.862], [8.161, 0.987, 14.525], [1.937, 4.306, 14.595], [5.31, 1.45, 12.275], [9.204, 8.738, 19.653], [8.756, 6.607, 17.2], [2.011, 2.453, 12.689], [1.522, 6.452, 9.95], [1.018, 4.543, 17.584]]}, "structure_after_r2SCAN": {"cell_angstrom": [10.5, 10.5, 29.0], "elements": "O Si O O O O O O Si Si O O O Si O O O Si O O Si O O O Si Si O Si Si Si Si O O O O O O Si Si O Si O Si O O O O O Si Si O O O Si O O O Si O O Si O Si O O Si Si O O O O O Hf O O O Hf O O O O O O O O O Hf O Hf O O O O O O O Hf O O O O O Hf O Hf O O O Hf O Hf Hf Hf O O O Hf O Hf Hf O O O Hf Hf O Hf O Hf O O Hf O O O Hf O Hf Hf Hf O Hf O O Sr O O Sr Y Sr O O O Y Sr Sr O O O Sr O", "tags": "11000011000111110101000110110001100010001001010111000100100101010110100021211122221122221212212211122111121222221212111121122122212211111212211111111111111111111", "positions_angstrom": [[0.308, 4.201, 11.891], [0.852, 1.073, 9.284], [7.84, 9.416, 5.65], [8.157, 5.403, 7.439], [1.144, 0.239, 5.896], [3.814, 4.537, 5.637], [6.324, 8.984, 10.444], [6.488, 0.958, 9.79], [5.002, 1.686, 6.172], [2.759, 5.348, 6.6], [5.724, 2.92, 5.426], [5.133, 8.463, 15.706], [4.163, 10.174, 9.47], [6.216, 8.075, 14.55], [8.106, 4.687, 12.344], [5.791, 8.54, 13.041], [7.448, 3.324, 8.947], [9.408, 5.018, 11.543], [1.737, 1.59, 8.018], [2.737, 8.126, 10.492], [8.158, 5.497, 5.811], [0.932, 2.723, 5.698], [3.029, 6.828, 6.018], [9.306, 4.926, 9.838], [9.713, 8.084, 11.729], [9.995, 9.21, 8.702], [9.95, 8.496, 10.129], [1.463, 3.176, 11.39], [6.322, 9.556, 6.216], [4.019, 7.942, 6.634], [8.679, 4.283, 8.489], [4.93, 5.57, 10.056], [10.121, 6.502, 11.662], [1.177, 5.092, 6.498], [6.14, 9.698, 7.834], [0.122, 8.522, 5.653], [3.503, 10.255, 12.022], [4.744, 5.787, 8.496], [5.435, 4.437, 5.88], [9.903, 0.354, 8.751], [0.088, 1.222, 16.055], [5.652, 0.36, 5.555], [0.051, 3.935, 6.276], [3.785, 7.093, 17.937], [9.838, 3.474, 7.671], [4.936, 2.987, 9.946], [8.956, 8.503, 7.689], [1.657, 0.025, 10.184], [3.04, 9.674, 10.605], [6.143, 2.365, 9.064], [4.578, 7.365, 8.07], [5.369, 8.294, 5.802], [9.338, 4.465, 5.322], [6.9, 9.068, 11.98], [8.583, 6.984, 5.411], [2.973, 9.179, 6.543], [0.676, 2.403, 10.185], [1.333, 9.26, 6.5], [5.412, 1.902, 7.717], [2.715, 4.18, 10.801], [9.041, 8.372, 6.068], [7.325, 0.038, 12.427], [1.845, 1.586, 6.399], [8.132, 8.026, 12.009], [5.596, 4.886, 7.443], [4.387, 4.232, 10.858], [5.758, 10.029, 9.368], [3.397, 1.702, 5.989], [0.064, 8.86, 12.795], [3.217, 5.222, 8.182], [0.969, 8.95, 8.057], [6.674, 5.241, 5.182], [6.455, 7.408, 23.259], [7.086, 0.037, 18.893], [10.411, 5.67, 23.633], [0.814, 7.49, 17.6], [8.044, 1.81, 18.209], [6.373, 5.707, 19.226], [2.353, 9.166, 23.68], [5.158, 9.157, 23.629], [2.672, 3.91, 21.856], [10.452, 3.921, 21.669], [7.474, 4.308, 15.625], [9.156, 1.836, 20.002], [2.354, 5.66, 23.674], [7.928, 0.411, 21.868], [6.454, 0.409, 23.256], [7.6, 9.162, 23.686], [2.105, 5.975, 17.571], [-0.041, 0.412, 21.672], [4.74, 4.194, 14.872], [10.404, 2.173, 23.623], [2.678, 0.411, 21.865], [6.358, 6.475, 14.526], [5.209, 7.402, 21.671], [7.93, 7.415, 21.875], [8.053, 6.797, 18.814], [1.314, 2.376, 19.489], [10.156, -0.045, 15.124], [5.201, 3.907, 21.663], [2.348, 2.165, 23.675], [4.047, 4.34, 17.829], [6.272, 9.701, 17.002], [6.379, 2.549, 18.936], [5.289, 0.573, 19.57], [-0.04, 7.427, 21.68], [2.748, 5.974, 15.722], [7.924, 3.917, 21.863], [3.792, 5.66, 22.146], [7.595, 2.162, 23.674], [9.042, 5.665, 22.159], [1.204, 3.914, 23.253], [0.111, 4.101, 19.374], [5.207, 0.404, 21.668], [4.353, 9.241, 20.028], [5.157, 5.653, 23.625], [0.513, 7.719, 19.592], [10.196, 0.881, 17.642], [4.924, 7.37, 19.465], [6.477, 4.274, 13.916], [5.153, 2.16, 23.622], [9.01, 3.622, 18.143], [4.707, 0.25, 17.659], [1.21, 7.415, 23.263], [1.205, 0.414, 23.257], [3.984, 5.678, 20.145], [3.794, 9.161, 22.151], [7.6, 5.658, 23.684], [9.038, 2.166, 22.149], [9.224, 5.65, 20.018], [10.41, 9.173, 23.644], [3.788, 2.161, 22.145], [9.596, 2.431, 15.564], [7.481, 9.0, 15.114], [1.323, 9.493, 19.685], [9.304, 4.488, 16.225], [4.078, 2.194, 19.974], [6.45, 3.91, 23.251], [0.347, 0.719, 19.604], [9.046, 9.166, 22.163], [2.678, 7.413, 21.868], [5.106, 4.078, 19.488], [1.3, 5.759, 19.565], [10.382, 5.429, 14.922], [2.999, 2.202, 17.599], [6.476, 8.066, 18.234], [5.021, 4.058, 12.266], [9.958, 7.803, 15.404], [4.858, 5.864, 16.184], [1.637, 0.074, 13.501], [7.366, 0.846, 16.49], [6.765, 2.328, 13.772], [1.629, 1.585, 15.727], [8.099, 0.789, 14.431], [1.933, 4.098, 14.553], [5.226, 1.454, 12.242], [9.151, 8.412, 19.547], [8.768, 6.344, 17.107], [2.035, 2.342, 12.597], [1.49, 6.384, 9.995], [0.913, 4.272, 17.421]]}, "run_times": ["melt and quench of 2 cells with the learned potential PET-MAD, 64 runs (161 atoms): 2,506 to 7,075 s each on 4 vCPUs (AMD EPYC, Intel Xeon).", "r²SCAN relaxation, 128 runs (161 atoms): 135 to 1,122 s each on 16 vCPUs (AMD EPYC, Intel Xeon).", "HSE06 single point, 4 runs (161 atoms): 545 to 1,214 s each on 16 vCPUs (AMD EPYC, Intel Xeon)."]}